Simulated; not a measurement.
{"formula": "LiSrIrH6", "space_group": "F-43m", "property": "orbital make-up of the electronic states", "method": {"name": "r²SCAN, with Löwdin's projections of the states", "program": "our DFT code", "known_error": "In our tests on 61 crystals, our DFT code and VASP agreed within 0.05 eV on a centre and 1 point on a share nine times in ten, but another choice of orbitals often changes a share by 10 to 60% of itself, and typically moves a centre by 0.1 eV, or by 0.3 for an early metal's d and 0.7 for a metal's p."}, "notes": ["Our DFT code projects the states on free atoms' orbitals, made orthogonal by Löwdin's method, and our own script averages over energy, so counts and shares are approximate.", "A shell's centre is the mean energy of the middle 80% of its filled states, over all its element's atoms, and its marks are the means around their 10% and 90% points. Its count includes its share of the bonds, so a formally empty shell has one too.", "Energies are from the valence-band top, and states are counted down to −12 eV. A shell may have gaps between its marks, so its centre is a mean and needn't be a level. Weight in a distant band can pull a mark far out, and the centre too.", "The shares of the highest filled and the lowest empty state are means over any states that are degenerate with them. Those within 0.3 eV can differ, since a flatter band nearby can outweigh that state.", "The rest of the states lies in shells that aren't named, such as most elements' outer s, or in no orbital, as between the atoms. Most metals' empty p shells aren't projected on, so their neighbours' counts and shares take in part of that weight.", "The empty d shell of Sr is projected on for the shares, and not for the counts.", "The d shell of Sr is wide enough to take in part of the neighbours' states, so its weight in the filled states can be too high.", "These states are calculated without spin–orbit coupling, which would split Ir 5d.", "The remaining notes are on the crystal's structure and ground state.", "The gap in r²SCAN is typically 20 to 30% too narrow, by our tests.", "With spin–orbit coupling a gap in r²SCAN is usually too narrow, so it needn't be nearer the real one than the gap without."], "values": {"filled_shells": {"Ir 5d": {"electrons_per_atom": 8.2, "centre_eV": -1.02, "lower_mark_eV": -3.9, "upper_mark_eV": 0.0}, "H 1s": {"electrons_per_atom": 1.3, "centre_eV": -2.07, "lower_mark_eV": -4.8, "upper_mark_eV": -0.6}}, "shares_within_0.3_eV_of_the_valence_band_top_percent": {"Ir 5d": 90, "H 1s": 4, "Sr 4d": 3, "the rest": 2}, "shares_within_0.3_eV_of_the_conduction_band_bottom_percent": {"Sr 4d": 36, "Ir 5d": 34, "H 1s": 22, "the rest": 7}, "shares_of_the_highest_filled_state_percent": {"Ir 5d": 94, "Sr 4d": 3, "H 1s": 2, "the rest": 1}, "shares_of_the_lowest_empty_state_percent": {"Ir 5d": 36, "Sr 4d": 35, "H 1s": 22, "the rest": 7}}, "structure": {"cell": {"a": 7.313}, "sites": [["Li", "4a", 0, 0, 0], ["Sr", "4b", 0.5, 0.5, 0.5], ["Ir", "4c", 0.25, 0.25, 0.25], ["H", "24g", 0.0219, 0.25, 0.25]], "relaxed_in": "r²SCAN", "starting_structure": "a calculated one, made by putting other elements into a structure from the Materials Project or the Crystallography Open Database and relaxing it with the learned potential PET-OMat"}, "ground_state": {"method": "r²SCAN", "program": "our DFT code", "energy_above_hull_meV_per_atom": 0, "magnetic_order": "none"}, "run_times": {"this_property": ["Our DFT code, r²SCAN single point with density of states, 2 runs (9 atoms, 6×6×6 k-mesh, 13×13×13 k-mesh for the density of states): 8 s each on 4 vCPUs (AMD EPYC).", "Of these, the runs added for the analysis of the shells (methods run: r²SCAN) used 32 vCPU-seconds.", "Of these, the runs added for the analysis of the band edges (methods run: r²SCAN) used 32 vCPU-seconds.", "A calculation may also rest on runs that weren't added for it."]}}